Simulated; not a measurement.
{"formula": "La2YRhO6", "space_group": "P2_1/c", "property": "orbital make-up of the electronic states", "method": {"name": "r²SCAN, with Löwdin's projections of the states", "program": "our DFT code", "known_error": "In our tests on 61 crystals, our DFT code and VASP agreed within 0.05 eV on a centre and 1 point on a share nine times in ten, but another choice of orbitals often changes a share by 10 to 60% of itself, and typically moves a centre by 0.1 eV, or by 0.3 for an early metal's d and 0.7 for a metal's p."}, "notes": ["Our DFT code projects the states on free atoms' orbitals, made orthogonal by Löwdin's method, and our own script averages over energy, so counts and shares are approximate.", "A shell's centre is the mean energy of the middle 80% of its filled states, over all its element's atoms, and its marks are the means around their 10% and 90% points. Its count includes its share of the bonds, so a formally empty shell has one too.", "What a shell has below the lowest energy that is counted, as in the 2s bands of N, O and F, is left out, so its count can be short.", "Energies are from the valence-band top, and states are counted down to −12 eV. A shell may have gaps between its marks, so its centre is a mean and needn't be a level. Weight in a distant band can pull a mark far out, and the centre too.", "The shares of the highest filled and the lowest empty state are means over any states that are degenerate with them. Those within 0.3 eV can differ, since a flatter band nearby can outweigh that state.", "The rest of the states lies in shells that aren't named, such as most elements' outer s, or in no orbital, as between the atoms. Most metals' empty p shells aren't projected on, so their neighbours' counts and shares take in part of that weight.", "The d shells of La and Y are wide enough to take in part of the neighbours' states, so their weight in the filled states can be too high.", "The f shell of La is empty in the free atom, so its count is mixed in from other states, and its weight in the filled states depends much on the projection.", "r²SCAN puts the empty f levels of La too low, so their share of the lowest empty states can be too high.", "The remaining notes are on the crystal's structure and ground state.", "In our tests on compounds of Rh, Ir, Pd, Pt or Au with oxygen or a halogen, the gap in r²SCAN was typically 30 to 50% narrower than HSE06's, which may itself be too wide."], "structure": {"cell": {"a": 5.712, "b": 5.904, "c": 9.88, "beta": 124.25}, "sites": [["La", "4e", 0.2673, 0.0536, 0.7509], ["Y", "2a", 0, 0, 0], ["Rh", "2d", 0.5, 0, 0.5], ["O", "4e", 0.1536, 0.0382, 0.2612], ["O", "4e", 0.2649, 0.6949, 0.0554], ["O", "4e", 0.3678, 0.2098, 0.0563]], "relaxed_in": "r²SCAN", "starting_structure": "a calculated one from the Alexandria database"}, "values": {"filled_shells": {"La 5d": {"electrons_per_atom": 1.1, "centre_eV": -3.77, "lower_mark_eV": -5.1, "upper_mark_eV": -1.8}, "La 4f": {"electrons_per_atom": 0.2, "centre_eV": -2.78, "lower_mark_eV": -4.5, "upper_mark_eV": -0.7}, "Y 4d": {"electrons_per_atom": 1.2, "centre_eV": -3.84, "lower_mark_eV": -5.3, "upper_mark_eV": -1.7}, "Rh 4d": {"electrons_per_atom": 7.3, "centre_eV": -2.17, "lower_mark_eV": -5.2, "upper_mark_eV": -0.2}, "O 2p": {"electrons_per_atom": 4.8, "centre_eV": -3.36, "lower_mark_eV": -5.1, "upper_mark_eV": -1.7}}, "shares_within_0.3_eV_of_the_valence_band_top_percent": {"Rh 4d": 64, "O 2p": 30, "La 5d": 2, "La 4f": 1, "Y 4d": 1, "the rest": 2}, "shares_within_0.3_eV_of_the_conduction_band_bottom_percent": {"Rh 4d": 52, "O 2p": 20, "Y 4d": 11, "La 4f": 4, "La 5d": 4, "the rest": 8}, "shares_of_the_highest_filled_state_percent": {"Rh 4d": 61, "O 2p": 34, "La 5d": 2, "La 4f": 1, "the rest": 2}, "shares_of_the_lowest_empty_state_percent": {"Rh 4d": 52, "Y 4d": 16, "O 2p": 15, "La 5d": 6, "La 4f": 4, "the rest": 7}}, "ground_state": {"method": "r²SCAN", "program": "our DFT code", "energy_above_hull_meV_per_atom": 32, "magnetic_order": "none"}, "run_times": {"this_property": ["Our DFT code, r²SCAN single point with density of states (20 atoms, 75 k-points, 700-point k-mesh for the density of states): 49 s on 16 vCPUs (AMD EPYC)."]}}